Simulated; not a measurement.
{"formula": "Y3Cu4Zn4", "space_group": "Immm", "property": "Bader charges", "method": {"name": "r²SCAN, with Bader's analysis of the density", "program": "our DFT code", "known_error": "In our tests on over 100 crystals, our DFT code's and VASP's mean charges of an element differed by 0.01 e in the median, and by about 0.3 e at most, in perchlorates, where our DFT code's match a calculation with all the electrons."}, "notes": ["Sites are numbered by element in the order of the structure's list, and are given only where an element's atoms differ by 0.05 e or more.", "A Bader charge is not an oxidation state: in a salt it's usually smaller, and in an alloy it also counts how the atoms share the space.", "Our own script averages the atoms' charges, and gives any maximum of the density on a bond between two like atoms of a non-metal or metalloid to those atoms.", "Electrons between the atoms, as in an electride, count as an atom's unless the density has a maximum there."], "structure": {"cell": {"a": 3.731, "b": 4.138, "c": 25.758}, "sites": [["Y", "2a", 0, 0, 0], ["Y", "4j", 0.5, 0, 0.352], ["Cu", "4i", 0, 0, 0.4526], ["Cu", "4j", 0.5, 0, 0.1911], ["Zn", "4i", 0, 0, 0.253], ["Zn", "4j", 0.5, 0, 0.0967]], "relaxed_in": "r²SCAN", "starting_structure": "a calculated one from the Alexandria database"}, "values": {"mean_charges_e": {"Y": 1.71, "Cu": -0.86, "Zn": -0.42}, "charges_of_unlike_sites_e": {"Cu1": -0.9, "Cu2": -0.83, "Zn1": -0.16, "Zn2": -0.67}, "mean_basin_volumes_Å3": {"Y": 16.1, "Cu": 19.3, "Zn": 18.3}}, "ground_state": {"method": "r²SCAN", "program": "our DFT code", "energy_above_hull_meV_per_atom": 38, "magnetic_order": "none"}, "run_times": {"this_property": ["Our DFT code, r²SCAN single point with Bader charges (11 atoms, 480 k-points): 54 s on 4 vCPUs (AMD EPYC)."]}}